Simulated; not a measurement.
{"series": "O adatoms on faces of Au", "what_changes": "the face", "about": "These values are gathered from the members' own records, and the series may have further members that aren't given here. A pair of members is compared in the methods that have both. The methods disagree on it if two put it in opposite orders, each by more than any stated margin, and it's otherwise too close to tell if one is within that margin. Signs are counted likewise. A percentage is null where the mean size is within the margin. Agreement between methods doesn't show that they're right.", "quantities": [{"quantity": "barrier for hopping, in the easiest direction, in eV", "methods_and_checks": ["Plane-wave PAW in the DFT code. Sites and paths were searched on a learned potential that was corrected to each member's first method, and were converged in every semilocal one, while any hybrid's values are single points. A barrier for hopping is the highest saddle on the lowest route that was found from the adatom's lowest site to a copy of it, less that site's energy. On flat faces, mostly of metals, r²SCAN+rVV10's barriers have a median error of 26% against 87 measurements, which misses our mark of 20%."], "members": [{"member": "Au(100)", "r²SCAN+rVV10": 0.065, "PBEsol": 0.052, "RPBE": 0.065}, {"member": "Au(111)", "r²SCAN+rVV10": 0.52, "PBEsol": 0.503, "RPBE": 0.435}], "agreement": {"margin": 0.02, "all methods": {"on_each_member's_sign": {"agree": 2, "disagree": 0}, "on_each_pair's_order": {"agree": 1, "disagree": 0}}, "PBEsol against r²SCAN+rVV10": {"on_each_member's_sign": {"agree": 2, "disagree": 0}, "on_each_pair's_order": {"agree": 1, "disagree": 0}, "mean_difference": -0.015, "mean_absolute_difference_as_percent_of_the_mean_size": 5.1, "mean_absolute_difference_in_changes_between_members_as_percent_of_their_mean_size": 0.9}, "RPBE against r²SCAN+rVV10": {"on_each_member's_sign": {"agree": 2, "disagree": 0}, "on_each_pair's_order": {"agree": 1, "disagree": 0}, "mean_difference": -0.0425, "mean_absolute_difference_as_percent_of_the_mean_size": 14.5, "mean_absolute_difference_in_changes_between_members_as_percent_of_their_mean_size": 18.7}}}, {"quantity": "adsorption energy, in eV", "methods_and_checks": ["Plane-wave PAW in the DFT code. Sites and paths were searched on a learned potential that was corrected to each member's first method, and were converged in every semilocal one, while any hybrid's values are single points. An adsorption energy is from the clean slab and the free atom, and is negative where the atom binds. Against 26 measured adsorption energies of metal atoms, nearly all on metals, r²SCAN+rVV10's median error is 26% (0.53 eV; always guessing the measured median gives 15%), and it binds too strongly in 21. That misses our mark of 10%."], "members": [{"member": "Au(100)", "r²SCAN+rVV10": -2.841, "PBEsol": -3.424, "RPBE": -2.565}, {"member": "Au(111)", "r²SCAN+rVV10": -3.097, "PBEsol": -3.649, "RPBE": -2.809}], "agreement": {"margin": 0.02, "all methods": {"on_each_member's_sign": {"agree": 2, "disagree": 0}, "on_each_pair's_order": {"agree": 1, "disagree": 0}}, "PBEsol against r²SCAN+rVV10": {"on_each_member's_sign": {"agree": 2, "disagree": 0}, "on_each_pair's_order": {"agree": 1, "disagree": 0}, "mean_difference": -0.567, "mean_absolute_difference_as_percent_of_the_mean_size": 19.1, "mean_absolute_difference_in_changes_between_members_as_percent_of_their_mean_size": 12.1}, "RPBE against r²SCAN+rVV10": {"on_each_member's_sign": {"agree": 2, "disagree": 0}, "on_each_pair's_order": {"agree": 1, "disagree": 0}, "mean_difference": 0.282, "mean_absolute_difference_as_percent_of_the_mean_size": 9.5, "mean_absolute_difference_in_changes_between_members_as_percent_of_their_mean_size": 4.7}}}]}